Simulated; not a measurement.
{"formula": "C4H22Cl3NdO10", "space_group": "P-1", "property": "band gap", "method": {"name": "HSE06, without phonons or spin–orbit coupling", "program": "our DFT code"}, "notes": ["Real 4f levels can lie within the gap, and absorb light below it.", "Coordinates of k are in the reciprocal axes of the conventional cell.", "The remaining notes are on the crystal's structure and ground state.", "Nd is calculated as trivalent, with its 4f electrons held in the core, so their moment and levels are left out. Its PAW file is pslibrary's, regenerated with an added f projector that was set by agreement with VASP."], "structure": {"cell": {"a": 7.385, "b": 10.056, "c": 10.212, "alpha": 85.46, "beta": 85.24, "gamma": 79.17}, "sites": [["Nd", "2i", 0.2351, 0.2423, 0.2548], ["H", "2i", 0.0229, 0.2578, 0.5333], ["H", "2i", 0.0699, 0.4297, 0.6291], ["H", "2i", 0.0874, 0.5368, 0.8483], ["H", "2i", 0.0762, 0.7997, 0.2547], ["H", "2i", 0.1313, 0.7783, 0.8607], ["H", "2i", 0.095, 0.5189, 0.119], ["H", "2i", 0.1186, 0.1404, 0.6834], ["H", "2i", 0.1049, 0.9787, 0.3781], ["H", "2i", 0.0959, 0.2318, 0.9816], ["H", "2i", 0.1287, -0.0001, 0.069], ["H", "2i", 0.1848, 0.8125, 0.7123], ["H", "2i", 0.2178, 0.0234, 0.9034], ["H", "2i", 0.274, 0.5828, 0.4964], ["H", "2i", 0.263, 0.995, 0.4632], ["H", "2i", 0.3756, 0.4094, 0.5264], ["H", "2i", 0.3951, 0.5028, 0.2982], ["H", "2i", 0.3577, 0.2466, 0.7301], ["H", "2i", 0.4148, 0.1663, 0.6036], ["H", "2i", 0.4347, 0.8707, 0.0589], ["H", "2i", 0.4864, 1.0348, 0.7719], ["H", "2i", 0.4337, 0.3531, 0.0078], ["H", "2i", 0.4709, 0.5941, 0.881], ["C", "2i", 0.0802, 0.4449, 0.5216], ["C", "2i", 0.2327, 0.043, 0.0054], ["C", "2i", 0.2673, 0.4788, 0.4759], ["C", "2i", 0.4224, 0.981, 0.048], ["O", "2i", 0.0131, 0.844, 0.333], ["O", "2i", 0.0466, 0.4347, 0.1409], ["O", "2i", 0.0677, 0.3214, 0.4642], ["O", "2i", 0.0794, 0.8099, 0.7762], ["O", "2i", 0.1701, 0.0468, 0.4077], ["O", "2i", 0.2114, 0.1857, 0.0206], ["O", "2i", 0.2913, 0.4616, 0.3374], ["O", "2i", 0.3536, 0.1602, 0.6924], ["O", "2i", 0.4338, 0.0336, 0.1727], ["O", "2i", 0.4515, 0.3414, 0.102], ["Cl", "2i", 0.1637, 0.7116, 0.0767], ["Cl", "2i", 0.3664, 0.4345, 0.8038], ["Cl", "2i", 0.4413, 0.8304, 0.5879]], "relaxed_in": "r²SCAN+rVV10", "starting_structure": "a measured one from the Crystallography Open Database"}, "values": {"band_gap_eV": 6.72, "gap_type": "indirect", "valence_top_at": "zone-boundary point k = (0.5, 0, 0)", "conduction_bottom_at": "Γ", "least_direct_gap_eV": 6.83, "least_direct_gap_at": "Γ"}, "ground_state": {"method": "r²SCAN+rVV10", "program": "our DFT code", "energy_above_hull_meV_per_atom": 67, "band_gap_eV": 5.61, "magnetic_order_without_4f_moments": "none"}, "notes_on_the_results": {"on_the_method": {"known_error": "In our tests on 19 crystals other than halides to which it gave over 6 eV, HSE06 missed the measured gap, mostly an edge of absorption, by 0.65 eV on average, and was usually too narrow."}}, "run_times": {"this_property": ["Our DFT code, HSE06 single point with band energies (80 atoms, 8 k-points, bands at 4 k-points): 4.4 min on 32 vCPUs (AMD EPYC)."]}}